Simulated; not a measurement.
{"formula": "Mg3Ti4(PO4)6", "space_group": "P-1", "property": "relaxed structure and formation energy", "method": {"name": "r²SCAN+U (U = 1.4 eV on Ti)", "program": "dft", "known_error": "On oxides and halides with a U in our tests, it missed measured formation enthalpies by 0.03 eV per atom and volumes by 1% on average. Its competing phases and elements may have used any of our builds. Put on one zero, their energies agreed within 0.13 meV per atom in nine of ten, but about one magnetic run in fifty ended in another state."}, "notes": ["The hull is built from a list of measured and predicted phases of these elements, in the same method. Most of those were relaxed by a learned potential and then loosely by DFT, which in a few left the potential's cell as it was.", "The energies of the metals with a U, and of O₂, F₂ and Cl₂, each have a shift that is fitted to measured formation enthalpies.", "A label such as Mg1 counts that element's sites, in the structure's order.", "The formation energy is relative to hcp Mg, Ti's fitted energy, black P (measured enthalpies usually start from red P or else from white P, which lies higher) and O₂'s fitted energy.", "Our list of phases has no other structure of this formula, so none was compared.", "The relaxed crystal is itself among the listed phases, one from the Materials Project.", "In our tests on six oxides and oxyhalides of Ti or V with one d electron, the gap in r²SCAN with a U was 0.1 to 0.7 eV too narrow in three, but about 0.8 too wide in the three whose measured gaps are only 0.1 to 0.2 eV.", "r²SCAN+U can choose the wrong magnetic order, or give one to a crystal that really has none.", "A U can give moments to a compound with one d electron that really has none, as it does the metal SrVO₃, and VO₂, whose ions really pair."], "caution": "Some of these results are doubtful; see the notes after them.", "values": {"formation_energy_eV_per_atom": -2.902, "energy_above_hull_meV_per_atom": 3, "band_gap_eV": 1.74, "gap_is_direct": false, "least_direct_gap_eV": 1.75, "density_g_per_cm3": 3.31, "volume_Å3_per_atom": 11.3, "magnetic_order": "ferromagnetic", "kind_of_order_is_decided_in_this_method": false, "net_moment_μB_per_formula_unit": 4.0, "dimensions_of_bonding": 3, "is_polar": false, "nearest_neighbours_Å": {"P–O": 1.49, "Ti–O": 1.88, "Mg–O": 1.99}, "neighbours": {"Mg1": "6 O (2 at 2.05, 2 at 2.18 and 2 at 2.23 Å) [MgO₆ octahedron, angles 84 to 96°]", "Mg2": "5 O at 1.99 to 2.12 Å", "Ti1 and Ti2": "6 O at 1.88 to 2.17 Å [TiO₆ octahedron, uneven bonds, angles 75 to 110°]", "P1, P2 and P3": "4 O at 1.49 to 1.56 Å", "O1, O4, O6, O10 and O12": "1 P at 1.54 to 1.55 Å, 1 Ti at 2.05 to 2.17 Å and 1 Mg at 2.00 to 2.23 Å", "O2 and O9": "1 P at 1.56 Å and 2 Ti at 2.09 to 2.14 Å", "O3": "1 P at 1.49 Å and 1 Mg at 2.05 Å", "O5, O7 and O11": "1 P at 1.51 to 1.54 Å and 1 Ti at 1.88 to 1.98 Å (P–O–Ti 147 to 154°)", "O8": "1 P at 1.54 Å and 2 Mg at 1.99 and 2.18 Å"}, "shortest_distances_of_other_pairs_Å": {"Mg–Ti": 3.17, "Ti–Ti": 3.19, "Mg–Mg": 3.53}, "lowest_mixture_of_other_formulas": [{"formula": "TiPO4", "space_group": "Cmcm", "share_of_atoms": 0.649, "formation_energy_eV_per_atom": -2.883, "structure_is_from": "the Materials Project"}, {"formula": "Mg3(PO4)2", "space_group": "P2_1/c", "share_of_atoms": 0.351, "formation_energy_eV_per_atom": -2.946, "structure_is_from": "the Materials Project"}], "energy_above_that_mixture_meV_per_atom": 3}, "structure": {"cell": {"a": 6.426, "b": 7.995, "c": 9.346, "alpha": 104.78, "beta": 109.56, "gamma": 100.52}, "sites": [["Mg", "1a", 0, 0, 0], ["Mg", "2i", 0.2789, 0.8105, 0.2846], ["Ti", "2i", 0.0559, 0.723, 0.5258], ["Ti", "2i", 0.3984, 0.4609, 0.1261], ["P", "2i", 0.0807, 0.5854, 0.8328], ["P", "2i", 0.2325, 0.1453, 0.7746], ["P", "2i", 0.3887, 0.2211, 0.3692], ["O", "2i", 0.0199, 0.1873, 0.667], ["O", "2i", 0.0567, 0.5392, 0.6541], ["O", "2i", 0.0941, 0.7766, 0.9128], ["O", "2i", 0.1289, 0.5455, 0.1666], ["O", "2i", 0.2111, 0.9464, 0.7057], ["O", "2i", 0.2365, 0.1915, 0.9463], ["O", "2i", 0.2445, 0.2769, 0.4603], ["O", "2i", 0.2622, 0.0357, 0.2336], ["O", "2i", 0.3021, 0.5359, 0.9199], ["O", "2i", 0.3836, 0.7858, 0.507], ["O", "2i", 0.454, 0.359, 0.2909], ["O", "2i", 0.4562, 0.2572, 0.7735]], "relaxed_in": "r²SCAN+U (U = 1.4 eV on Ti)", "before_relaxation": {"source": "a calculated one from the Materials Project", "space_group": "P-1", "cell": {"a": 6.491, "b": 8.037, "c": 9.393, "alpha": 104.58, "beta": 108.74, "gamma": 101.16}, "sites": [["Mg", "1a", 0, 0, 0], ["Mg", "2i", 0.2812, 0.8099, 0.2868], ["Ti", "2i", 0.0507, 0.7205, 0.5263], ["Ti", "2i", 0.4001, 0.4626, 0.1172], ["P", "2i", 0.0773, 0.5876, 0.832], ["P", "2i", 0.2289, 0.145, 0.7719], ["P", "2i", 0.3909, 0.2231, 0.3675], ["O", "2i", 0.0201, 0.188, 0.6644], ["O", "2i", 0.0563, 0.5414, 0.653], ["O", "2i", 0.0961, 0.7793, 0.913], ["O", "2i", 0.1319, 0.5444, 0.1667], ["O", "2i", 0.2055, 0.9455, 0.7027], ["O", "2i", 0.2328, 0.1924, 0.9441], ["O", "2i", 0.2445, 0.2753, 0.4604], ["O", "2i", 0.2651, 0.0355, 0.2347], ["O", "2i", 0.2965, 0.5369, 0.9156], ["O", "2i", 0.3826, 0.7826, 0.5087], ["O", "2i", 0.4523, 0.3605, 0.2872], ["O", "2i", 0.4554, 0.2581, 0.7735]]}}, "notes_on_the_results": {"notes": ["DFT reaches this structure both by itself and after a learned potential has taken the relaxation's first steps. No distortion of lower symmetry was looked for, except any that an order of spins or orbitals brings, so the crystal may be unstable against one.", "The lowest orders that were compared lie within 1 meV per magnetic atom of each other, so in this method the crystal would order only below about 10 K, if at all, unless other pairs of spins couple more strongly.", "Through its 6 O, Mg1 shares corners with 2 Mg (Mg–O–Mg 116°), 2 Ti and 6 P. Through its 5 O, Mg2 shares edges with 2 Ti, and corners with 1 Mg (Mg–O–Mg 116°) and 5 P. Through its 6 O, Ti1 shares edges with 1 Mg and 1 Ti, and corners with 6 P. Through its 6 O, Ti2 shares edges with 1 Mg and 1 Ti, and corners with 1 Mg and 6 P. Through its 4 O, P1 shares corners with 2 Mg and 5 Ti. Through its 4 O, P2 shares corners with 3 Mg and 4 Ti. Through its 4 O, P3 shares corners with 3 Mg and 3 Ti.", "The magnetic order is undecided, since the lowest states are too close to rank with confidence.", "Occupations of the d shells' natural orbitals, out of 1 for each spin, with U = 1.4 eV on Ti: Ti1, majority 0.98, 0.22, 0.18, 0.11, 0.10 and minority 0.20, 0.17, 0.10, 0.08, 0.06; Ti2, majority 0.99, 0.22, 0.17, 0.12, 0.11 and minority 0.20, 0.17, 0.10, 0.09, 0.05.", "The electrons with a U may settle in several states, and this is the lowest that a search found in this cell.", "The band gap is indirect, from the zone-boundary point k = (−0.5, 0.5, 0.5) to the zone-boundary point k = (0.5, 0, 0). Both edges of the gap belong to the majority spin. The least direct gap within one spin lies at the zone-boundary point k = (0.5, 0, 0). Here k is in the reciprocal axes of the conventional cell."]}, "run_times": {"relaxation_and_ground_state": ["The learned potential PET-MAD, first guess at the structure, which DFT may not use (37 atoms): 19 s on 4 vCPUs (AMD EPYC).", "r²SCAN+U single point, 49 runs (spin-polarised): from 11 s (37 atoms, 12 k-points, light settings) to 3.5 min (74 atoms, 48 k-points) on 16 vCPUs (AMD EPYC), summing to 29 min.", "r²SCAN+U single point (37 atoms, 18 k-points, light settings): 17 s on 4 vCPUs (AMD EPYC).", "r²SCAN+U search for the lowest filling of the orbitals, 3 runs (37 atoms, 8 k-points, spin-polarised, light settings): 4.3 to 15 min each on 4 vCPUs (AMD EPYC), summing to 26 min.", "r²SCAN+U relaxation, 3 runs (37 atoms, spin-polarised): from 30 s (18 k-points, 6 steps) to 6.3 min (60 k-points, 15 steps) on 16 vCPUs (AMD EPYC), summing to 9.7 min.", "r²SCAN+U single point with band energies, 2 runs (37 atoms, 96 k-points, spin-polarised): 64 s (bands at 69 k-points) and 82 s (bands at 106 k-points) on 16 vCPUs (AMD EPYC).", "Together these used 13 vCPU-hours."]}}